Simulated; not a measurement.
{"fragment": "COOH", "formula": "CHO2", "face": "Mo₅Si₃(110)", "about": "Part of a network of reactions for the thermal atomic layer deposition of Mo5Si3 on itself. The slab was cut from the crystal at rev-vdW-DF2's lattice (a = 9.661, c = 4.905 Å), and is 6.8 Å thick, with its lowest 39% of atoms held and Si outermost. In rev-vdW-DF2 it had the lowest surface energy of 18 endings of 3 low-index faces that aren't polar, each in its smallest cell, at chemical potentials midway between those of the film's equilibria with its two neighbouring solids. In rev-vdW-DF2's tests of this slab with Cl, CO and an adatom, a finer k-mesh than the energies' moved an energy of adsorption by up to 0.01 eV (0.7%), a wider cell (where the site was the same) by 0.010 eV (0.5%), and more held layers by 0.11 eV (5.8%), where the percentages are of those energies' mean size.", "method": "Plane-wave PAW DFT. rev-vdW-DF2 made the structures and vibrations, from starts that learned potentials proposed, and r²SCAN+rVV10, optB88-vdW and RPBE are single points on those structures. optB88-vdW is close kin to rev-vdW-DF2, so their agreement shows little, and RPBE has no dispersion, so it binds large fragments too weakly. A star marks what is adsorbed. Each fragment is alone in its cell on a clean face, where a film that grows is crowded and rough. Energies are electronic, with no zero-point energy unless they say so. The slab is Mo30Si24, with its lowest 21 atoms held, in a cell of 1.01 nm² by 22.5 Å, with a dipole correction. Its k-mesh is 2×2 shifted for structures and 3×3 for energies, which are extrapolated from a Gaussian smearing of 0.2 eV. Each energy had a search for lower electronic states. rev-vdW-DF2's also tested for a magnet, and the other methods have spin only where it found one. Free molecules and solids were relaxed in rev-vdW-DF2 too, in cells and meshes of their own, and each method has one cutoff for them and the slab. Atoms count as bonded within 1.22 times the sum of their covalent radii plus 0.1 Å, and hollows of different stacking aren't told apart. Wavenumbers are with the slab held still, so by the reduced mass the stretch of a bond to one of its atoms is too low, by up to about half where that atom is much the lighter.", "search": "The learned potential PET-MAD relaxed 112 starts, which were made by docking it at random sites. It then tried 64 changes to the lowest. Another learned potential relaxed 144 more starts. DFT relaxed 4 of the proposed structures.", "known_errors": ["Against 9 binding energies of H, O and small molecules on Ru, Rh and Ir, derived from measurements, the mean absolute error was 0.33 eV (29% of the mean size) in rev-vdW-DF2, 0.49 (43%) in r²SCAN+rVV10, 0.33 (29%) in optB88-vdW and 0.29 (25%) in RPBE. In rev-vdW-DF2, all of them were too strong. RPBE's error is mostly that of NH₃ and two alkanes, which it binds too weakly or not at all. In rev-vdW-DF2, 7 differences between them of over 0.2 eV (0.61 on average) were 25% off, and 100% had the right sign. So rev-vdW-DF2 missed our pass mark (0.2 eV and 25%, with differences under 50% off and 85% right in sign). Trends between faces are barely tested. No measured case had a halogen, a precursor or a large ligand, or was on Mo or a compound.", "A random 75 early fragments were searched again, about three times as hard and from another seed. In rev-vdW-DF2 that found a state over 0.1 eV lower (3% of a mean formation energy) in 6 of them, by at most 0.8 eV. The larger ones among them had had about 50 to 65 starts on PET-MAD, where later ones have 112."], "first_starts_that_became_something_else_on_PET-MAD": {"CO* + OH*": 9}, "formation_energy_eV": {"reaction": "2 H2O(g) + CH4(g) → COOH* + 3.5 H2(g)", "rev-vdW-DF2": 1.13, "r²SCAN+rVV10": 1.37, "optB88-vdW": 1.02, "RPBE": 1.97, "range": "0.95 eV, 69% of their mean size (0.35 eV without RPBE)", "signs": "agree"}, "in_rev-vdW-DF2": {"bonded": "O to 1 Mo; C to 1 Mo", "bonds_to_the_slab_Å": {"O1–Mo(s)": [2.17], "C2–Mo(s)": [2.15]}, "own_bonds_Å": {"O1–C2": 1.27, "C2–O3": 1.34, "O3–H4": 0.99}, "bader_charge_e": -0.58, "bader_charges_e": {"O1": -1.17, "C2": 1.11, "O3": -1.08, "H4": 0.56}, "work_function_eV": {"clean": 4.92, "with_it": 4.52}, "d_band_centre_of_the_bonded_atoms_when_clean_eV": -0.32, "largest_move_of_a_slab_atom_Å": 0.17, "wavenumbers_cm-1": "40 130 175 259 348 452 672 690 1099 1263 1410 3477", "poses_and_their_eV_above_it_on_the_structures_mesh": [["O to 1 Mo; C to 1 Mo", 0.0], ["O to 1 Si; C to 2 Mo", 0.27], ["O to 2 Mo; C to 1 Mo and 1 Si", 0.33], ["O to 1 Si; C to 1 Mo and 1 Si", 0.35]], "structure_Å": "O1 0.00 0.00 1.23; C2 0.86 0.93 1.13; O3 1.32 1.41 2.29; H4 0.87 0.93 3.01; Mo(s) -0.41 -0.44 -0.86; Mo(s) 1.46 1.57 -0.84"}, "run_times": ["a search for a fragment's poses with the learned potential PET-MAD (58 atoms): 278 s on 16 vCPUs (AMD EPYC).", "relaxations with a learned potential, and not DFT (58 atoms): 29 s on one shared H100.", "rev-vdW-DF2 relaxation of a slab, 5 runs (54 to 58 atoms): 20 to 80 s each on 16 vCPUs (AMD EPYC, Intel Xeon).", "rev-vdW-DF2 single point on a slab, with a search for lower electronic states, 3 runs (54 to 58 atoms): 14 to 130 s each on 16 vCPUs (AMD EPYC, Intel Xeon).", "r²SCAN+rVV10 single point on a slab, with a search for lower electronic states, 2 runs (54 to 58 atoms): 105 to 561 s each on 16 vCPUs (Intel Xeon).", "optB88-vdW single point on a slab, with a search for lower electronic states, 2 runs (54 to 58 atoms): 19 to 36 s each on 16 vCPUs (AMD EPYC, Intel Xeon).", "RPBE single point on a slab, with a search for lower electronic states, 2 runs (54 to 58 atoms): 16 to 105 s each on 16 vCPUs (AMD EPYC, Intel Xeon).", "rev-vdW-DF2 force constants of an adsorbate by finite differences in the DFT code (58 atoms): 343 s on 16 vCPUs (Intel Xeon)."]}